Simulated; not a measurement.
{"formula": "GdIrSi", "space_group": "Pnma", "property": "orbital make-up of the electronic states", "method": {"name": "r²SCAN, with Löwdin's projections of the states", "program": "our DFT code", "known_error": "In our tests on 61 crystals, our DFT code and VASP agreed within 0.05 eV on a centre and 1 point on a share nine times in ten, but another choice of orbitals often changes a share by 10 to 60% of itself, and typically moves a centre by 0.1 eV, or by 0.3 for an early metal's d and 0.7 for a metal's p."}, "notes": ["Our DFT code projects the states on free atoms' orbitals, made orthogonal by Löwdin's method, and our own script averages over energy, so counts and shares are approximate.", "A shell's centre is the mean energy of the middle 80% of its filled states, over all its element's atoms, and its marks are the means around their 10% and 90% points. Its count includes its share of the bonds, so a formally empty shell has one too.", "r²SCAN puts Gd's filled 4f states about 3 eV too high, and its empty ones too low.", "Energies are from the Fermi level, and states are counted down to −12 eV, or −17 for Gd 5d and Si 3p. A shell may have gaps between its marks, so its centre is a mean and needn't be a level. Weight in a distant band can pull a mark far out, and the centre too.", "Densities of states are of both spins, and are converged to about 5%, except beside narrow peaks and in dips. Those at the Fermi level are averaged over about 0.1 eV, so beside a steep edge they take in its tail.", "The rest of the states lies in shells that aren't named, such as most elements' outer s, or in no orbital, as between the atoms. Most metals' empty p shells aren't projected on, so their neighbours' counts and shares take in part of that weight.", "The d shell of Gd is wide enough to take in part of the neighbours' states, so its weight in the filled states and at the Fermi level can be too high.", "These states are calculated without spin–orbit coupling, which would split Gd 4f and Ir 5d.", "The remaining notes are on the crystal's structure and ground state.", "r²SCAN can choose the wrong magnetic order in a metal."], "caution": "The crystal's structure or ground state is in some doubt; see the notes after the results.", "structure": {"cell": {"a": 7.021, "b": 4.288, "c": 7.24}, "sites": [["Gd", "4c", 0.0077, 0.25, 0.1808], ["Ir", "4c", 0.3498, 0.25, 0.9298], ["Si", "4c", 0.1962, 0.25, 0.61]], "relaxed_in": "r²SCAN", "starting_structure": "a calculated one from the Open Quantum Materials Database"}, "values": {"filled_shells": {"Gd 5d": {"electrons_per_atom": 2.3, "centre_eV": -2.91, "lower_mark_eV": -7.5, "upper_mark_eV": -0.5}, "Gd 4f": {"electrons_per_atom": 7.1, "centre_eV": -4.92, "lower_mark_eV": -5.0, "upper_mark_eV": -4.7}, "Ir 5d": {"electrons_per_atom": 8.0, "centre_eV": -3.23, "lower_mark_eV": -5.3, "upper_mark_eV": -1.4}, "Si 3p": {"electrons_per_atom": 2.8, "centre_eV": -3.72, "lower_mark_eV": -5.8, "upper_mark_eV": -0.8}}, "states_at_the_fermi_level_per_eV_per_atom": 0.33, "mean_states_per_eV_per_atom_in_ranges_from_the_fermi_level": {"−1.5 to 0 eV": 0.54, "−0.3 to 0 eV": 0.38, "0 to 0.3 eV": 0.38, "0 to 1.5 eV": 0.49}, "shares_at_the_fermi_level_percent": {"Gd 5d": 37, "Ir 5d": 29, "Si 3p": 20, "Gd 4f": 2, "the rest": 12}, "states_at_the_fermi_level_per_eV_per_atom_of_its_element": {"Gd 5d": 0.37, "Gd 4f": 0.022, "Ir 5d": 0.29, "Si 3p": 0.2}}, "ground_state": {"method": "r²SCAN", "program": "our DFT code", "energy_above_hull_meV_per_atom": 10, "magnetic_order": "ferromagnetic", "kind_of_order_is_decided_in_this_method": false}, "notes_on_the_results": {"notes": ["Within 1.5 eV of the Fermi level the density of states, per eV and atom and averaged over about 0.1 eV, is highest (0.74) at −1.00 eV. Within 1.5 eV of the Fermi level it is lowest (0.33) at the Fermi level.", "The remaining notes are on the crystal's structure and ground state.", "Learned potentials relaxed some other structures of this formula and put them higher, and DFT didn't calculate them, so one may still be lower.", "The magnetic order is undecided, since the lowest states are too close to rank with confidence."]}, "run_times": {"this_property": ["Our DFT code, r²SCAN single point with density of states (12 atoms, 200 k-points, 1,350-point k-mesh for the density of states, spin-polarised): 59 s on 16 vCPUs (AMD EPYC)."]}}